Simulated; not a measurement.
{"formula": "HfVGaN", "space_group": "P-3m1", "property": "orbital make-up of the electronic states", "method": {"name": "r²SCAN, with Löwdin's projections of the states", "program": "our DFT code", "known_error": "In our tests on 61 crystals, our DFT code and VASP agreed within 0.05 eV on a centre and 1 point on a share nine times in ten, but another choice of orbitals often changes a share by 10 to 60% of itself, and typically moves a centre by 0.1 eV, or by 0.3 for an early metal's d and 0.7 for a metal's p."}, "notes": ["Our DFT code projects the states on free atoms' orbitals, made orthogonal by Löwdin's method, and our own script averages over energy, so counts and shares are approximate.", "A shell's centre is the mean energy of the middle 80% of its filled states, over all its element's atoms, and its marks are the means around their 10% and 90% points. Its count includes its share of the bonds, so a formally empty shell has one too.", "What a shell has below the lowest energy that is counted, as in the 2s bands of N, O and F, is left out, so its count can be short.", "Energies are from the Fermi level, and states are counted down to −12 eV, or −17 for Ga 4s. A shell may have gaps between its marks, so its centre is a mean and needn't be a level. Weight in a distant band can pull a mark far out, and the centre too.", "Densities of states are of both spins, and are converged to about 5%, except beside narrow peaks and in dips. Those at the Fermi level are averaged over about 0.1 eV, so beside a steep edge they take in its tail.", "The rest of the states lies in shells that aren't named, such as most elements' outer s, or in no orbital, as between the atoms. Most metals' empty p shells aren't projected on, so their neighbours' counts and shares take in part of that weight.", "These states are calculated without spin–orbit coupling, which would split Hf 5d."], "caution": "The crystal's structure or ground state is in some doubt; see the notes after the results.", "values": {"filled_shells": {"Hf 5d": {"electrons_per_atom": 2.8, "centre_eV": -3.2, "lower_mark_eV": -6.9, "upper_mark_eV": -0.6}, "V 3d": {"electrons_per_atom": 3.7, "centre_eV": -2.27, "lower_mark_eV": -6.1, "upper_mark_eV": -0.3}, "Ga 4s": {"electrons_per_atom": 1.2, "centre_eV": -6.35, "lower_mark_eV": -9.0, "upper_mark_eV": -3.3}, "Ga 4p": {"electrons_per_atom": 2.2, "centre_eV": -2.89, "lower_mark_eV": -7.3, "upper_mark_eV": -1.0}, "N 2p": {"electrons_per_atom": 4.1, "centre_eV": -5.88, "lower_mark_eV": -7.2, "upper_mark_eV": -4.3}}, "states_at_the_fermi_level_per_eV_per_atom": 0.33, "mean_states_per_eV_per_atom_in_ranges_from_the_fermi_level": {"−1.5 to 0 eV": 0.47, "−0.3 to 0 eV": 0.54, "0 to 0.3 eV": 0.26, "0 to 1.5 eV": 0.51}, "shares_at_the_fermi_level_percent": {"V 3d": 58, "Hf 5d": 24, "Ga 4p": 9, "N 2p": 6, "Ga 4s": 1, "the rest": 2}, "states_at_the_fermi_level_per_eV_per_atom_of_its_element": {"Hf 5d": 0.32, "V 3d": 0.75, "Ga 4s": 0.011, "Ga 4p": 0.12, "N 2p": 0.072}}, "structure": {"cell": {"a": 3.115, "c": 13.092}, "sites": [["Hf", "2d", "1/3", "2/3", 0.0992], ["V", "2d", "1/3", "2/3", 0.4268], ["Ga", "2d", "1/3", "2/3", 0.7291], ["N", "1a", 0, 0, 0], ["N", "1b", 0, 0, 0.5]], "relaxed_in": "r²SCAN", "starting_structure": "a calculated one from the Open Quantum Materials Database"}, "ground_state": {"method": "r²SCAN", "program": "our DFT code", "energy_above_hull_meV_per_atom": 114, "magnetic_order": "antiferromagnetic"}, "notes_on_the_results": {"notes": ["Within 1.5 eV of the Fermi level the density of states, per eV and atom and averaged over about 0.1 eV, is highest (0.82) at +0.80 eV. It stays above half of that from +0.43 to +1.48 eV. Within 1.5 eV of the Fermi level it is lowest (0.24) at +0.15 eV.", "The remaining notes are on the crystal's structure and ground state.", "Only some starts reach its moments, and DFT often gives such a metal moments that the real one lacks, so this one's may not be real."]}, "run_times": {"this_property": ["Our DFT code, r²SCAN single point with density of states (16 atoms, 507 k-points, 1,728-point k-mesh for the density of states, spin-polarised): 98 s on 16 vCPUs (Intel Xeon)."]}}